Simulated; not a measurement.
{"formula": "WMnNi6", "space_group": "P4/mmm", "property": "magnetic ground state among collinear orders", "method": {"name": "r²SCAN", "program": "dft", "known_error": "On metals of V to Ni other than oxides and halides in our tests, it told rightly whether a magnet has a net moment or is an antiferromagnet in 82 of 96, made strong magnets' net moments 14% too large on average, and gave moments to 13 of 22 that have no magnetic order. Its competing phases and elements may have used any of our builds. Put on one zero, their energies agreed within 0.13 meV per atom in nine of ten, but about one magnetic run in fifty ended in another state."}, "notes": ["The moments are spins alone, and a site's is that within a sphere whose radius is about 0.4 of its atom's shortest bond.", "A label such as Ni2 counts that element's sites, in the structure's order.", "The values with spin–orbit coupling rest on a further run, with no atom moved and the spins started along c. All the others leave it out.", "Plain r²SCAN's moments in the antiferromagnetic metals that we tested were about right where the measured ones are large, but 1 to 2 μB too high where those are about 2 μB or less. Plain r²SCAN also gives moments, small or large, to many metals that have no magnetic order."], "caution": "Some of these results are doubtful; see the notes after them.", "values": {"magnetic_order": "antiferromagnetic", "kind_of_order_is_decided_in_this_method": true, "net_moment_μB_per_formula_unit": 0.0, "site_moments_μB": {"Mn": [3.81, -3.81], "Ni2": [0.49, -0.49], "Ni3": [0.26, -0.26]}, "with_spin_orbit": {"sizes_of_spin_moments_μB": {"Mn": 3.81, "Ni": {"from": 0.0, "to": 0.49}}}, "without_it_on_the_same_k_points": {"sizes_of_spin_moments_μB": {"Mn": 3.81, "Ni": {"from": 0.0, "to": 0.49}}}, "list_of_orders": [{"order": "the ground state's order (spins opposed in none of the Mn–Mn pairs at 3.58 Å, all at 7.14 Å and none at 7.16 Å)", "energy_meV_per_magnetic_atom": -7.0}, {"order": "spins opposed in none of the Mn–Mn pairs at 3.58 Å, half at 7.14 Å and none at 7.16 Å", "energy_meV_per_magnetic_atom": -3.0}, {"order": "parallel spins", "energy_meV_per_magnetic_atom": 0}, {"order": "spins opposed in 1/4 of the Mn–Mn pairs at 3.58 Å, all at 7.14 Å and half at 7.16 Å", "energy_meV_per_magnetic_atom": 34}, {"order": "spins opposed in all of the Mn–Mn pairs at 3.58 Å, all at 7.14 Å and none at 7.16 Å", "energy_meV_per_magnetic_atom": 131}]}, "structure": {"cell": {"a": 3.584, "c": 7.126}, "sites": [["W", "1a", 0, 0, 0], ["Mn", "1b", 0, 0, 0.5], ["Ni", "1c", 0.5, 0.5, 0], ["Ni", "1d", 0.5, 0.5, 0.5], ["Ni", "4i", 0, 0.5, 0.2461]], "relaxed_in": "r²SCAN", "starting_structure": "a calculated one from the Alexandria database"}, "ground_state": {"method": "r²SCAN", "program": "dft", "energy_above_hull_meV_per_atom": 26}, "notes_on_the_results": {"notes": ["By their coarse meshes of k-points, the list's energies can be several meV off.", "Spins are parallel out to 5.07 Å, and opposed in all of the Mn–Mn pairs at 7.13 Å and in none at 7.17 Å. The spins form alternating (001) layers, 7.1 Å apart.", "This is the lowest state found from nine collinear starts. The list's distances and energies, per Mn, are from rougher runs with fewer k-points, on the structure relaxed from parallel spins. With the two compared states relaxed and with the full k-points, this state lies 8.6 meV per Mn below parallel spins. The list leaves out further states, from +88 up."]}}